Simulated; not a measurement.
{"formula": "WNi5Rh6", "space_group": "C2/m", "property": "magnetic ground state among collinear orders", "method": {"name": "r²SCAN", "program": "dft", "known_error": "On metals of V to Ni other than oxides and halides in our tests, it told rightly whether a magnet has a net moment or is an antiferromagnet in 82 of 96, made strong magnets' net moments 14% too large on average, and gave moments to 13 of 22 that have no magnetic order. Its competing phases and elements may have used any of our builds. Put on one zero, their energies agreed within 0.13 meV per atom in nine of ten, but about one magnetic run in fifty ended in another state."}, "notes": ["The moments are spins alone, and a site's is that within a sphere whose radius is about 0.4 of its atom's shortest bond.", "A label such as Ni1 counts that element's sites, in the structure's order.", "The values with spin–orbit coupling rest on a further run, with no atom moved and the spins started along c. All the others leave it out.", "Moments that are too large can reverse the polarisation's sign, as they do in iron.", "In our tests r²SCAN made most magnetic metals' net moments too large, a few by over half. A weak moment can be several times too large, and even a large one may not be real."], "caution": "Some of these results are doubtful; see the notes after them.", "values": {"magnetic_order": "ferromagnetic", "kind_of_order_is_decided_in_this_method": true, "net_moment_μB_per_formula_unit": 6.36, "magnetisation_T": 0.48, "site_moments_μB": {"W": -0.19, "Ni1": 0.74, "Ni2": 0.86, "Ni3": 0.83, "Rh1": 0.43, "Rh2": 0.5}, "spin_polarisation_at_fermi_level_percent": -34, "with_spin_orbit": {"sizes_of_spin_moments_μB": {"W": 0.18, "Ni": {"from": 0.73, "to": 0.85}, "Rh": 0.49}, "net_spin_moment_μB_per_formula_unit": 6.41}, "without_it_on_the_same_k_points": {"sizes_of_spin_moments_μB": {"W": 0.19, "Ni": {"from": 0.74, "to": 0.86}, "Rh": 0.49}, "net_spin_moment_μB_per_formula_unit": 6.49}, "list_of_orders": [{"order": "parallel spins", "energy_meV_per_magnetic_atom": 0}, {"order": "spins opposed in all of the Ni3–Rh1 pairs at 2.59 Å, all of the Ni2–Ni3 pairs at 2.65 Å and all at 2.67 Å (0.5 to 0.8 μB on Ni and 0.2 μB on only 1/3 of the Rh)", "energy_meV_per_magnetic_atom": 7.7}, {"order": "spins opposed in none of the Ni3–Rh1 pairs at 2.59 Å, half of the Ni3–Rh2 pairs at 2.61 Å, all of the Ni2–Ni3 pairs at 2.65 Å and none at 2.67 Å (0.6 μB on Ni and 0.2 μB on Rh)", "energy_meV_per_magnetic_atom": 12.6}]}, "structure": {"cell": {"a": 12.848, "b": 5.334, "c": 4.47, "beta": 92.87}, "sites": [["W", "2a", 0, 0, 0], ["Ni", "2b", 0, 0.5, 0], ["Ni", "4i", 0.1651, 0, 0.6586], ["Ni", "4i", 0.3327, 0, 0.3356], ["Rh", "4h", 0, 0.2546, 0.5], ["Rh", "8j", 0.1667, 0.252, 0.1622]], "relaxed_in": "r²SCAN", "starting_structure": "a calculated one from the Alexandria database"}, "ground_state": {"method": "r²SCAN", "program": "dft", "energy_above_hull_meV_per_atom": 79}, "notes_on_the_results": {"notes": ["By their coarse meshes of k-points, the list's energies can be several meV off.", "The polarisation is averaged over about 0.1 eV, and is negative since it favours the minority spin.", "This is the lowest state found from 34 collinear starts. The list's distances and energies, per Ni or Rh atom, are from rougher runs with fewer k-points, on the structure relaxed from parallel spins. With the two compared states relaxed and with the full k-points, the best other state lies 7.4 meV per Ni or Rh atom higher. The list leaves out further states, from +13.8 up."]}}